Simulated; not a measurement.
{"formula": "NbRh5Pt6", "space_group": "Immm", "property": "electric field gradients and quadrupole couplings", "method": {"name": "r²SCAN", "program": "dft", "known_error": "These runs use's own PAW data, which differ from the ground state's."}, "notes": ["The gradients are for atoms at rest. Vzz is the tensor's principal value of largest size. A coupling is the size of eQVzz/h, for the isotope's tabulated quadrupole moment Q (Stone, IAEA, INDC(NDS)-0833, 2021). A site's number counts its element's sites in the structure's order.", "Spin–orbit coupling is left out, which can move the gradients at and beside Pt. In our tests it moved some heavy elements' by next to nothing, and Bi's in Bi₂Se₃ by over half."], "caution": "Some of these results are doubtful; see the notes after them.", "structure": {"cell": {"a": 3.88, "b": 7.848, "c": 11.639}, "sites": [["Nb", "2a", 0, 0, 0], ["Rh", "2d", 0.5, 0, 0.5], ["Rh", "4i", 0, 0, 0.3391], ["Rh", "4j", 0.5, 0, 0.1621], ["Pt", "4h", 0, 0.2531, 0.5], ["Pt", "8l", 0, 0.2487, 0.1677]], "relaxed_in": "r²SCAN", "starting_structure": "a calculated one from the Alexandria database"}, "values": {"sites": {"Nb": {"Vzz_1e21_V_per_m2": -0.71, "asymmetry": 0.86, "isotope": "93Nb", "quadrupole_coupling_size_MHz": 5.48, "highest_NQR_line_MHz": 0.857}, "Rh1": {"Vzz_1e21_V_per_m2": -3.24, "asymmetry": 0.73}, "Rh2": {"Vzz_1e21_V_per_m2": -0.74, "asymmetry": 0.03}, "Rh3": {"Vzz_1e21_V_per_m2": -1.46, "asymmetry": 0.67}, "Pt1": {"Vzz_1e21_V_per_m2": -0.82, "asymmetry": 0.66, "Vzz_axis": "along a"}, "Pt2": {"Vzz_1e21_V_per_m2": 1.5, "asymmetry": 0.45, "Vzz_axis": "along its bonds to Nb and Rh"}}}, "ground_state": {"method": "r²SCAN", "program": "dft", "energy_above_hull_meV_per_atom": 50, "magnetic_order": "none"}, "notes_on_the_results": {"notes": ["At Pt2, a coarser mesh of k-points changes the gradient by 7%.", "By Löwdin's projections in the DFT code, Pt1's d orbitals hold 8.85 electrons, and dxy + dx²−y² − (dxz + dyz)/2 − dz² is −0.05, with z along the axis of Vzz; Pt2's d orbitals hold 8.87 electrons, and dxy + dx²−y² − (dxz + dyz)/2 − dz² is −0.01, with z along the axis of Vzz. These counts move charge from anions to cations, so they compare only between sites with like neighbours, and to about 0.03 electron. A positive imbalance makes Vzz more positive, but uneven p orbitals, which aren't counted, often outweigh it.", "The gradient at Pt1 and Pt2 is what is left of large parts that cancel.", "At Nb, Rh1, Rh2 and Rh3, a coarser mesh of k-points may change the gradient by up to a quarter, or by 0.04 × 10²¹ V/m² where it is small.", "We haven't compared a gradient at Pt1 and Pt2 with measurement, so the known error doesn't cover it.", "Where the asymmetry is near 1, Vzz's sign and axis say little."]}, "run_times": {"this_property": ["r²SCAN single point with electric field gradients (12 atoms, 1,080 k-points): 1.9 min on 4 vCPUs (Intel Xeon).", "r²SCAN single point with electric field gradients on a coarser k-mesh as a check (12 atoms, 540 k-points): 37 s on 4 vCPUs (Intel Xeon).", "r²SCAN single point (12 atoms, 540 k-points): 26 s on 16 vCPUs (Intel Xeon).", "Together these used 17 vCPU-minutes."]}}